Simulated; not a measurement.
{"formula": "LaIn3", "space_group": "P6_3/mmc", "property": "Bader charges", "method": {"name": "r²SCAN, with Bader's analysis of the density", "program": "our DFT code", "known_error": "In our tests on over 100 crystals, our DFT code's and VASP's mean charges of an element differed by 0.01 e in the median, and by about 0.3 e at most, in perchlorates, where our DFT code's match a calculation with all the electrons."}, "notes": ["A Bader charge is not an oxidation state: in a salt it's usually smaller, and in an alloy it also counts how the atoms share the space.", "Our own script averages the atoms' charges, and gives any maximum of the density on a bond between two like atoms of a non-metal or metalloid to those atoms.", "Electrons between the atoms, as in an electride, count as an atom's unless the density has a maximum there."], "values": {"mean_charges_e": {"La": 1.26, "In": -0.42}, "mean_basin_volumes_Å3": {"La": 24.2, "In": 27.9}}, "structure": {"cell": {"a": 6.848, "c": 10.628}, "sites": [["La", "2a", 0, 0, 0], ["La", "2c", "1/3", "2/3", 0.25], ["In", "6g", 0.5, 0, 0], ["In", "6h", 0.8192, 0.6384, 0.25]], "relaxed_in": "r²SCAN", "starting_structure": "a calculated one from the Alexandria database"}, "ground_state": {"method": "r²SCAN", "program": "our DFT code", "energy_above_hull_meV_per_atom": 0, "magnetic_order": "none"}, "run_times": {"this_property": ["Our DFT code, r²SCAN single point with Bader charges (16 atoms, 320 k-points): 8 s on 16 vCPUs (AMD EPYC)."]}}